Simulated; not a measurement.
{"material": "AlN with Hf on 18.8% of the cation sites and compensating vacancies on 6.25% of the cation sites, stress-free", "series": ["AlN with 3n Hf on cation sites and n cation vacancies, in a cell of 48 formula units, stress-free: the number n changes", "Wurtzites with 9 Hf on cation sites and 3 cation vacancies, in a cell of 48 formula units, stress-free: the host changes", "AlN with 9 X on cation sites and 3 cation vacancies, in a cell of 48 formula units, stress-free: the element X changes"], "method": "Plane-wave PAW DFT in our DFT code, with static nuclei, in a neutral periodic cell of 48 formula units, Al36Hf9N48. Structures were searched with the learned potential PET-MAD, which also proposed the steps, and relaxed on r²SCAN+rVV10's forces at the k-point (¼, ¼, ¼). Values in r²SCAN, PBEsol and LDA are each relaxed again in that functional, on its own lattice, and HSE06's are single points on the r²SCAN+rVV10 structures. Energies, gaps and charges are taken on four k-points that include Γ, after a search for lower electronic states, which also tries spin in the main method, and in the others if the gap is narrow. A gap is between the last filled and the first empty level there, a defect's included. The smooth cutoff is centred at 570 eV, or 510 eV in HSE06. The cell's size and c/a are free, and it keeps its hexagonal or cubic shape. The cations are in one fixed quasi-random arrangement. Coordinations are Hoppe's effective ones, with their weighted bond lengths. PET-MAD tried each compensating vacancy or guest anion on each site in turn, separately in each stress-free phase. The layered structure is the wurtzite's own cell, relaxed with each column's mean buckling held at zero, so it needn't be a minimum. Rock salt and zinc blende have a quasi-random arrangement of their own. Two cells' levels are lined up by the mean electrostatic potential at their N atoms. There is no vibrational, surface or interface energy.", "known_errors": ["The checks against measurements give mean differences, for r²SCAN+rVV10 unless another method is named. Our marks were set beforehand. A value's is in brackets, and changes between compositions or stresses have to be within 50% of their size, with 80% going the right way.", "The lattice constant a, against AlScN and GaScN films: 0.8% off on 13 values (mark 1%); the changes are 31% off; 9 of 9 go the right way. This met our marks.", "The ratio c/a, against AlScN, AlBN, GaScN and ZnMgO films: 0.9% off on 20 values (mark 1.5%); the changes are 33% off; 12 of 12 go the right way. This met our marks.", "The HSE06 gap, against AlScN, AlBN, AlYN and ZnMgO films: 12% off on 13 values (mark 10%); the changes are 39% off; 7 of 8 go the right way. This missed our marks.", "The dopant's share past which rock salt is lower than wurtzite, against where it first appears in films: 33% off on 4 values (mark 25%). This missed our marks. It's 49% against 35 to 40% in AlScN, 37% against 58% in ZnMgO, and 19% against 30% in AlCrN.", "Other dopants weren't checked, nor the effects of vacancies or strain.", "VASP's r²SCAN+rVV10 differs by 1% on 7 energies (of 339 meV per formula unit on average).", "In undoped crystals, on 33 energies (of 350 meV per formula unit on average), the differences from the RPA are 3% for r²SCAN+rVV10, 5% for r²SCAN, 9% for PBEsol, 6% for LDA and 4% for HSE06.", "A doped cell's stress-free phases are searched twice, the second time harder. So a lower form may remain.", "Another quasi-random arrangement of the dopants changed 36 energies between phases by 5% on average, and 27 meV per formula unit at most."], "energy_over_the_wurtzite_phase_meV_per_formula_unit": {"layered hexagonal (held flat)": {"r²SCAN+rVV10": 88.9, "r²SCAN": 98.1, "PBEsol": 59.2, "LDA": 54.9, "HSE06": 87.3, "methods_agree_on_the_sign": "yes"}, "rock salt": {"r²SCAN+rVV10": 150.3, "r²SCAN": 193.0, "PBEsol": 73.7, "LDA": 58.9, "HSE06": 154.6, "methods_agree_on_the_sign": "yes"}, "zinc blende": {"r²SCAN+rVV10": 92.7, "r²SCAN": 94.1, "PBEsol": 89.8, "LDA": 90.7, "HSE06": 98.9, "methods_agree_on_the_sign": "yes"}}, "lowest_of_these": {"r²SCAN+rVV10": "wurtzite", "r²SCAN": "wurtzite", "PBEsol": "wurtzite", "LDA": "wurtzite", "HSE06": "wurtzite"}, "changes": {"from": "AlN, stress-free", "the layered hexagonal (held flat) phase's energy over the wurtzite phase's, in meV per formula unit": {"r²SCAN+rVV10": -128.5, "r²SCAN": -129.3, "PBEsol": -125.5, "LDA": -126.3, "HSE06": -128.6, "methods_agree_on_the_sign": "yes"}, "the rock salt phase's energy over the wurtzite phase's, in meV per formula unit": {"r²SCAN+rVV10": -150.6, "r²SCAN": -149.2, "PBEsol": -135.0, "LDA": -135.1, "HSE06": -135.8, "methods_agree_on_the_sign": "yes"}, "the zinc blende phase's energy over the wurtzite phase's, in meV per formula unit": {"r²SCAN+rVV10": 44.8, "r²SCAN": 45.8, "PBEsol": 45.3, "LDA": 45.6, "HSE06": 46.6, "methods_agree_on_the_sign": "yes"}, "the wurtzite phase's gap, in eV": {"r²SCAN+rVV10": -1.98, "r²SCAN": -1.96, "PBEsol": -1.62, "LDA": -1.97, "HSE06": -1.9, "methods_agree_on_the_sign": "yes"}, "the wurtzite phase's last filled and first empty levels, in eV": {"HSE06": [0.98, -0.92]}}, "phases": {"wurtzite": {"search": "PET-MAD relaxed 279 starts, of which 227 kept this phase, and r²SCAN+rVV10 refined 15.", "r²SCAN+rVV10": {"a_A": 3.218, "c_A": 4.944, "c_over_a": 1.536, "mean_u": 0.3997, "least_and_most_buckling_of_a_column_A": [0.08, 0.62], "volume_per_cation_site_A3": 22.17, "by_element": {"Al": {"coordination": 4.0, "bond_A": 1.896, "bader_charge_e": 2.5}, "Hf": {"coordination": 4.1, "bond_A": 2.058, "bader_charge_e": 2.35}, "N": {"coordination": 3.6, "bond_A": 1.917, "bader_charge_e": -2.31}}}, "r²SCAN": {"a_A": 3.222, "c_A": 4.96}, "PBEsol": {"a_A": 3.227, "c_A": 4.936}, "LDA": {"a_A": 3.203, "c_A": 4.892}, "gap_eV": {"r²SCAN+rVV10": 2.91, "r²SCAN": 2.94, "PBEsol": 2.49, "LDA": 2.45, "HSE06": 3.73}, "lowest_sites_found": [{"what": "cation vacancy", "bonded_sites": ["N", "N", "N", "N"], "nearest_dopant_A": 3.1, "nearest_vacancy_A": 4.5}, {"what": "cation vacancy", "bonded_sites": ["N", "N", "N", "N"], "nearest_dopant_A": 3.1, "nearest_vacancy_A": 5.5}, {"what": "cation vacancy", "bonded_sites": ["N", "N", "N", "N"], "nearest_dopant_A": 3.1, "nearest_vacancy_A": 4.5}]}, "layered hexagonal (held flat)": {"r²SCAN+rVV10": {"a_A": 3.377, "c_A": 4.277, "c_over_a": 1.267, "mean_u": 0.5, "least_and_most_buckling_of_a_column_A": [0.0, 0.0], "volume_per_cation_site_A3": 21.12, "by_element": {"Al": {"coordination": 4.4, "bond_A": 1.949, "bader_charge_e": 2.52}, "Hf": {"coordination": 4.8, "bond_A": 2.079, "bader_charge_e": 2.37}, "N": {"coordination": 4.2, "bond_A": 1.973, "bader_charge_e": -2.33}}}, "r²SCAN": {"a_A": 3.381, "c_A": 4.285}, "PBEsol": {"a_A": 3.387, "c_A": 4.27}, "LDA": {"a_A": 3.362, "c_A": 4.23}, "gap_eV": {"r²SCAN+rVV10": 2.34, "r²SCAN": 2.36, "PBEsol": 1.92, "LDA": 1.88, "HSE06": 3.1}, "last_filled_and_first_empty_levels'_shifts_from_the_wurtzite_phase_eV": {"HSE06": [0.32, -0.3]}}, "rock salt": {"search": "PET-MAD relaxed 211 starts, of which 211 kept this phase, and r²SCAN+rVV10 refined 17.", "r²SCAN+rVV10": {"a_A": 4.173, "volume_per_cation_site_A3": 18.17, "by_element": {"Al": {"coordination": 5.7, "bond_A": 2.039, "bader_charge_e": 2.53}, "Hf": {"coordination": 5.7, "bond_A": 2.136, "bader_charge_e": 2.4}, "N": {"coordination": 5.4, "bond_A": 2.058, "bader_charge_e": -2.35}}}, "r²SCAN": {"a_A": 4.18}, "PBEsol": {"a_A": 4.177}, "LDA": {"a_A": 4.143}, "gap_eV": {"r²SCAN+rVV10": 2.29, "r²SCAN": 2.32, "PBEsol": 1.8, "LDA": 1.74, "HSE06": 3.0}, "last_filled_and_first_empty_levels'_shifts_from_the_wurtzite_phase_eV": {"HSE06": [0.02, -0.71]}, "lowest_sites_found": [{"what": "cation vacancy", "bonded_sites": ["N", "N", "N", "N", "N", "N"], "nearest_dopant_A": 3.0, "nearest_vacancy_A": 5.1}, {"what": "cation vacancy", "bonded_sites": ["N", "N", "N", "N", "N", "N"], "nearest_dopant_A": 3.0, "nearest_vacancy_A": 5.1}, {"what": "cation vacancy", "bonded_sites": ["N", "N", "N", "N", "N", "N"], "nearest_dopant_A": 3.0, "nearest_vacancy_A": 5.1}]}, "zinc blende": {"search": "PET-MAD relaxed 211 starts, of which 211 kept this phase, and r²SCAN+rVV10 refined 2.", "r²SCAN+rVV10": {"a_A": 4.456, "volume_per_cation_site_A3": 22.12, "by_element": {"Al": {"coordination": 4.0, "bond_A": 1.896, "bader_charge_e": 2.49}, "Hf": {"coordination": 4.0, "bond_A": 2.06, "bader_charge_e": 2.34}, "N": {"coordination": 3.6, "bond_A": 1.916, "bader_charge_e": -2.31}}}, "r²SCAN": {"a_A": 4.464}, "PBEsol": {"a_A": 4.463}, "LDA": {"a_A": 4.427}, "gap_eV": {"r²SCAN+rVV10": 2.02, "r²SCAN": 2.04, "PBEsol": 1.57, "LDA": 1.57, "HSE06": 2.68}, "last_filled_and_first_empty_levels'_shifts_from_the_wurtzite_phase_eV": {"HSE06": [0.31, -0.74]}, "lowest_sites_found": [{"what": "cation vacancy", "bonded_sites": ["N", "N", "N", "N"], "nearest_dopant_A": 3.2, "nearest_vacancy_A": 3.2}, {"what": "cation vacancy", "bonded_sites": ["N", "N", "N", "N"], "nearest_dopant_A": 3.2, "nearest_vacancy_A": 3.2}, {"what": "cation vacancy", "bonded_sites": ["N", "N", "N", "N"], "nearest_dopant_A": 3.2, "nearest_vacancy_A": 3.2}]}}, "r²SCAN+rVV10_structure_of_the_wurtzite_phase": {"cell_A": [[9.654, 0.0, 0.0], [0.0, 11.147, 0.0], [0.0, 0.0, 9.888]], "fractional_positions": {"Al": "0.0006 0.0019 0.0042; 0.1618 0.2529 0.0022; 0.9982 0.1641 0.2533; 0.1531 0.4152 0.2480; 0.9977 0.9984 0.5035; 0.1560 0.2484 0.5043; 0.9972 0.1655 0.7531; 0.1595 0.4100 0.7557; 0.0019 0.5019 0.9977; 0.1592 0.7500 0.9848; 0.9986 0.6703 0.2544; 0.1458 0.9206 0.2570; 0.9978 0.5005 0.5056; 0.9966 0.6666 0.7503; 0.1618 0.9221 0.7479; 0.4995 0.2561 0.0113; 0.3289 0.1794 0.2529; 0.5089 0.2418 0.5012; 0.3269 0.1614 0.7515; 0.3325 0.4997 0.0197; 0.4959 0.7452 0.9887; 0.5197 0.7494 0.5143; 0.5018 0.9204 0.7280; 0.8341 0.2498 0.0011; 0.6612 0.1573 0.2525; 0.6763 0.9962 0.5057; 0.8320 0.2452 0.5060; 0.6715 0.1640 0.7516; 0.8413 0.4157 0.7573; 0.6653 0.5009 0.9989; 0.8415 0.7489 0.0006; 0.8370 0.9209 0.2554; 0.6816 0.5031 0.5134; 0.8458 0.7489 0.5032; 0.6794 0.6718 0.7591; 0.8424 0.9148 0.7484", "Hf": "0.3353 0.0014 0.0218; 0.3343 0.9976 0.4673; 0.5032 0.4094 0.7329; 0.3216 0.6886 0.2623; 0.3427 0.4829 0.4594; 0.3234 0.6669 0.7226; 0.6706 0.9984 0.9961; 0.8302 0.4159 0.2493; 0.6628 0.6761 0.2456", "N": "0.9940 0.0051 0.1935; 0.1582 0.2531 0.1933; 0.9947 0.1646 0.4466; 0.1446 0.4060 0.4398; 0.9986 0.0044 0.6953; 0.1615 0.2470 0.6975; 0.9980 0.1670 0.9452; 0.1675 0.4171 0.9485; 0.0038 0.5069 0.1867; 0.1464 0.7635 0.1816; 0.9797 0.6502 0.4363; 0.1513 0.9209 0.4431; 0.0021 0.4985 0.6995; 0.1519 0.7591 0.7256; 0.9955 0.6620 0.9424; 0.1614 0.9208 0.9456; 0.3070 0.0113 0.2251; 0.4989 0.2228 0.1902; 0.3316 0.1886 0.4459; 0.5268 0.4070 0.5001; 0.3272 0.0007 0.6946; 0.4996 0.2281 0.6961; 0.3296 0.1759 0.9442; 0.4960 0.4201 0.9493; 0.3113 0.5083 0.2191; 0.4901 0.7519 0.1753; 0.3614 0.6631 0.4690; 0.5166 0.9098 0.4882; 0.3162 0.4841 0.6822; 0.5150 0.7495 0.7061; 0.3290 0.6596 0.9450; 0.4956 0.9079 0.9304; 0.6867 0.0023 0.1927; 0.8314 0.2395 0.1926; 0.6702 0.1600 0.4479; 0.8333 0.4105 0.4576; 0.6780 0.0008 0.7055; 0.8329 0.2512 0.6984; 0.6665 0.1795 0.9409; 0.8355 0.4154 0.9508; 0.6691 0.5066 0.1853; 0.8438 0.7606 0.1899; 0.6748 0.6653 0.4556; 0.8365 0.9140 0.4483; 0.6861 0.5087 0.7067; 0.8373 0.7518 0.6955; 0.6714 0.6689 0.9502; 0.8492 0.9101 0.9393"}}, "run_times": ["one phase's search with PET-MAD, and its r²SCAN+rVV10 relaxations in our DFT code (93 atoms): 998 s on 4 vCPUs (AMD EPYC).", "one phase's search with PET-MAD, and its r²SCAN+rVV10 relaxations in our DFT code, 5 runs (93 atoms): 383 to 2,954 s each on 8 vCPUs (AMD EPYC, Intel Xeon).", "one route's r²SCAN+rVV10 relaxations and elastic bands in our DFT code, with starts and steps from PET-MAD (93 atoms): 886 s on 8 vCPUs (Intel Xeon).", "r²SCAN+rVV10 single points in our DFT code, with a search for lower electronic states and Bader charges (93 atoms): 1,503 s on 8 vCPUs (Intel Xeon).", "the phases, bands and saddle relaxed again in r²SCAN, in our DFT code, with steps from PET-MAD (93 atoms): 783 s on 8 vCPUs (Intel Xeon).", "r²SCAN single points in our DFT code, with a search for lower electronic states (93 atoms): 545 s on 8 vCPUs (Intel Xeon).", "the phases, bands and saddle relaxed again in PBEsol, in our DFT code, with steps from PET-MAD (93 atoms): 668 s on 8 vCPUs (Intel Xeon).", "PBEsol single points in our DFT code, with a search for lower electronic states (93 atoms): 50 s on 8 vCPUs (AMD EPYC).", "the phases, bands and saddle relaxed again in LDA, in our DFT code, with steps from PET-MAD (93 atoms): 668 s on 8 vCPUs (Intel Xeon).", "LDA single points in our DFT code, with a search for lower electronic states (93 atoms): 95 s on 8 vCPUs (Intel Xeon).", "HSE06 single points in our DFT code, with a search for lower electronic states (93 atoms): 1,293 s on 16 vCPUs (AMD EPYC)."]}